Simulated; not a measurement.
{"formula": "Ca5Rh19P12", "space_group": "P-62m", "property": "orbital make-up of the electronic states", "method": {"name": "r²SCAN, with Löwdin's projections of the states", "program": "our DFT code", "known_error": "In our tests on 61 crystals, our DFT code and VASP agreed within 0.05 eV on a centre and 1 point on a share nine times in ten, but another choice of orbitals often changes a share by 10 to 60% of itself, and typically moves a centre by 0.1 eV, or by 0.3 for an early metal's d and 0.7 for a metal's p."}, "notes": ["Our DFT code projects the states on free atoms' orbitals, made orthogonal by Löwdin's method, and our own script averages over energy, so counts and shares are approximate.", "A shell's centre is the mean energy of the middle 80% of its filled states, over all its element's atoms, and its marks are the means around their 10% and 90% points. Its count includes its share of the bonds, so a formally empty shell has one too.", "Energies are from the Fermi level, and states are counted down to −12 eV, or −17 for P 3p. A shell may have gaps between its marks, so its centre is a mean and needn't be a level. Weight in a distant band can pull a mark far out, and the centre too.", "Densities of states are of both spins, and are converged to about 5%, except beside narrow peaks and in dips. Those at the Fermi level are averaged over about 0.1 eV, so beside a steep edge they take in its tail.", "The rest of the states lies in shells that aren't named, such as most elements' outer s, or in no orbital, as between the atoms. Most metals' empty p shells aren't projected on, so their neighbours' counts and shares take in part of that weight.", "The empty d shell of Ca is projected on for the shares, and not for the counts.", "The d shell of Ca is wide enough to take in part of the neighbours' states, so its weight at the Fermi level can be too high."], "values": {"filled_shells": {"Rh 4d": {"electrons_per_atom": 8.2, "centre_eV": -3.4, "lower_mark_eV": -6.1, "upper_mark_eV": -1.4}, "P 3p": {"electrons_per_atom": 3.6, "centre_eV": -5.39, "lower_mark_eV": -7.1, "upper_mark_eV": -1.7}}, "states_at_the_fermi_level_per_eV_per_atom": 0.59, "mean_states_per_eV_per_atom_in_ranges_from_the_fermi_level": {"−1.5 to 0 eV": 0.41, "−0.3 to 0 eV": 0.32, "0 to 0.3 eV": 0.7, "0 to 1.5 eV": 0.52}, "shares_at_the_fermi_level_percent": {"Rh 4d": 68, "P 3p": 18, "Ca 3d": 7, "the rest": 7}, "states_at_the_fermi_level_per_eV_per_atom_of_its_element": {"Ca 3d": 0.3, "Rh 4d": 0.77, "P 3p": 0.31}}, "structure": {"cell": {"a": 12.598, "c": 3.9}, "sites": [["Ca", "2c", "1/3", "2/3", 0], ["Ca", "3g", 0.1836, 0, 0.5], ["Rh", "1a", 0, 0, 0], ["Rh", "3f", 0.5459, 0, 0], ["Rh", "3g", 0.7159, 0, 0.5], ["Rh", "6j", 0.1808, 0.8039, 0], ["Rh", "6k", 0.1295, 0.4887, 0.5], ["P", "3f", 0.3658, 0, 0], ["P", "3f", 0.8188, 0, 0], ["P", "6k", 0.1681, 0.6861, 0.5]], "relaxed_in": "r²SCAN", "starting_structure": "a measured one from the Crystallography Open Database"}, "ground_state": {"method": "r²SCAN", "program": "our DFT code", "energy_above_hull_meV_per_atom": 0, "magnetic_order": "none"}, "notes_on_the_results": {"notes": ["Within 1.5 eV of the Fermi level the density of states, per eV and atom and averaged over about 0.1 eV, is highest (0.94) at the lower end of that range. Within 1.5 eV of the Fermi level it is lowest (0.22) at −0.20 eV."]}, "run_times": {"this_property": ["Our DFT code, r²SCAN single point with density of states, 2 runs (36 atoms, 144 k-points, 612-point k-mesh for the density of states): 3.4 to 3.6 min each on 16 vCPUs (AMD EPYC).", "Of these, the runs added for the analysis of the shells (methods run: r²SCAN) used 54 vCPU-minutes.", "Of these, the runs added for the analysis of the Fermi level (methods run: r²SCAN) used 58 vCPU-minutes.", "A calculation may also rest on runs that weren't added for it."]}}